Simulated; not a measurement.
{"formula": "Au6Zn5Al", "space_group": "C2/m", "property": "Bader charges", "method": {"name": "r²SCAN, with Bader's analysis of the density", "program": "our DFT code", "known_error": "In our tests on over 100 crystals, our DFT code's and VASP's mean charges of an element differed by 0.01 e in the median, and by about 0.3 e at most, in perchlorates, where our DFT code's match a calculation with all the electrons."}, "notes": ["Sites are numbered by element in the order of the structure's list, and are given only where an element's atoms differ by 0.05 e or more.", "A Bader charge is not an oxidation state: in a salt it's usually smaller, and in an alloy it also counts how the atoms share the space.", "Our own script averages the atoms' charges, and gives any maximum of the density on a bond between two like atoms of a non-metal or metalloid to those atoms.", "Electrons between the atoms, as in an electride, count as an atom's unless the density has a maximum there.", "The values leave out spin–orbit coupling."], "structure": {"cell": {"a": 14.111, "b": 6.236, "c": 4.496, "beta": 108.02}, "sites": [["Au", "4g", 0, 0.2548, 0], ["Au", "8j", 0.1634, 0.2524, 0.6275], ["Zn", "2c", 0, 0, 0.5], ["Zn", "4i", 0.1676, 0, 0.1318], ["Zn", "4i", 0.3284, 0, 0.8654], ["Al", "2d", 0, 0.5, 0.5]], "relaxed_in": "r²SCAN", "starting_structure": "a calculated one from the Alexandria database"}, "values": {"mean_charges_e": {"Au": -0.83, "Zn": 0.61, "Al": 1.93}, "charges_of_unlike_sites_e": {"Au1": -0.9, "Au2": -0.79}, "mean_basin_volumes_Å3": {"Au": 20.8, "Zn": 11.4, "Al": 6.5}}, "ground_state": {"method": "r²SCAN", "program": "our DFT code", "energy_above_hull_meV_per_atom": 20, "magnetic_order": "none"}, "run_times": {"this_property": ["Our DFT code, r²SCAN single point with Bader charges (12 atoms, 480 k-points): 24 s on 16 vCPUs (AMD EPYC)."]}}